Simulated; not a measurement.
{"formula": "Na2Ti2As2O", "space_group": "I4/mmm", "property": "relaxed structure and ground state", "method": {"name": "B3LYP", "program": "dft", "in_general": "The crystal is relaxed with density functional theory in a plane-wave PAW code, using B3LYP, a hybrid functional that was fitted to molecules, with a fifth of exact exchange, with spin. DFT starts from a learned potential's guess (PET-MAD or PET-OMat) where that lies near the starting structure, and from the starting structure too where the guess goes far. A few collinear magnetic orders are tried wherever a moment survives, and the relaxation keeps the starting symmetry unless such an order lowers it. All this is at 0 K, for perfectly ordered crystals, without zero-point energy, spin–orbit coupling, a Hubbard U or long-range dispersion forces. Here r²SCAN relaxes each crystal first and searches its magnetic orders. B3LYP then relaxes it again on a coarser k-mesh, and its energy is corrected to the usual mesh by the change that r²SCAN shows between the two. In HSE06, where we tested it, that leaves an error of about 2 meV per atom in an insulator, and up to 20 in a metal. Where both functionals give a crystal no moments and a gap of over 0.15 eV, and r²SCAN shows that the coarser mesh displaces its structure, that is corrected in the same way."}, "caution": "Some of these results are doubtful; see the notes after them.", "values": {"volume_Å3_per_atom": 18.45, "density_g_per_cm3": 3.95, "band_gap_eV": 0.75, "least_direct_gap_eV": 0.97, "magnetic_order": "antiferromagnetic", "net_spin_moment_μB_per_formula_unit": 0.0, "largest_atomic_spin_moment_μB": 0.57}, "structure": {"cell": {"a": 4.097, "c": 15.383}, "sites": [["Na", "4e", 0, 0, 0.1819], ["Ti", "4c", 0, 0.5, 0], ["As", "4e", 0, 0, 0.3821], ["O", "2a", 0, 0, 0]], "relaxed_in": "B3LYP", "starting_structure": "a calculated one from the Materials Project", "before_relaxation": {"space_group": "I4/mmm", "cell": {"a": 4.07, "c": 15.477}, "sites": [["Na", "4e", 0, 0, 0.182], ["Ti", "4c", 0, 0.5, 0], ["As", "4e", 0, 0, 0.3825], ["O", "2a", 0, 0, 0]]}}, "notes_on_the_results": {"notes": ["Relaxed Na₂Ti₂As₂O: space group I4/mmm, 7 atoms in the primitive cell, 18.45 Å³ per atom, 3.95 g/cm³", "Neighbours: Na has 1 O at 2.80 Å and 5 As (4 at 3.06 and 1 at 3.08 Å) [NaOAs₅ octahedron, angles 71 to 109°]. Ti has 2 O at 2.05 Å (180° apart), 4 As at 2.74 Å and 4 Ti at 2.90 Å [TiO₂As₄ octahedron, angles 83 to 97°]. As has 4 Ti at 2.74 Å and 5 Na (4 at 3.06 and 1 at 3.08 Å). O has 4 Ti at 2.05 Å and 2 Na at 2.80 Å. The shortest Na–Ti distance is 3.47 Å and Na–Na 3.58 Å.", "Formation energy: −1.428 eV per atom, from bcc Na (space group Im-3m), hcp Ti (space group P6_3/mmc), grey As (space group R-3m) and O₂ molecules.", "Magnetism: undecided, since B3LYP can't rank its best parallel and opposed orders. The results here are for the one that is antiferromagnetic, with no net moment. Spins are opposed in half of the Ti–Ti pairs at 2.90 Å and in half at 4.10 Å. The pairs that O bridges at over 140° are Ti–O–Ti at 4.10 Å (180°), all opposed. The moments within atomic spheres, whose radii are about 0.4 of each atom's shortest bond and so grow with it, are Ti ±0.57; As ±0.06 and 0.00 μB. r²SCAN searched the magnetic orders from nine collinear starts, and its best with opposed spins was then relaxed in B3LYP, as were parallel spins. In B3LYP it lies 22 meV per Ti below them, give or take 70 on these k-meshes, which is too little to rank them. The order that can't be ranked against this one has a net moment. Only one of the two has a gap, so they may differ in the state of their orbitals and not just in the coupling of their spins. So that difference isn't given as the energy between orders. In r²SCAN itself, the best order with opposed spins lies 20 meV per Ti below parallel spins. The parallel state has little or no gap there.", "This order shifts atoms by up to 0.04 Å, which is averaged out in the structure above.", "r²SCAN had relaxed the crystal to 17.96 Å³ per atom.", "Band gap (B3LYP): 0.75 eV, indirect. The least direct gap is 0.97 eV. That is in the zone of the magnetic cell, which is 4 times as large as the crystal's primitive cell and folds its bands. On this structure r²SCAN's gap is 0.21 eV, and its least direct gap is 0.35 eV."]}, "run_times": {"this_calculation": ["The learned potential PET-MAD, first guess at the structure, which DFT may not use (7 atoms): 23 s on 4 vCPUs (AMD EPYC).", "r²SCAN single point, 14 runs: from 4 s (7 atoms, 64 k-points, spin-polarised) to 26 s (7 atoms, 800 k-points, spin-polarised) on 4 vCPUs, summing to 2.9 min.", "r²SCAN single point, 9 runs (spin-polarised): from 6 s (14 atoms, 144 k-points, light settings) to 31 s (28 atoms, 72 k-points, light settings) on 16 vCPUs, summing to 2.0 min.", "r²SCAN relaxation (7 atoms, 400 k-points, spin-polarised, 5 steps): 20 s on 4 vCPUs (Intel Xeon 6975P-C).", "r²SCAN relaxation, 2 runs (spin-polarised): 18 s (7 atoms, 800 k-points, 4 steps) and 1.7 min (28 atoms, 100 k-points, 5 steps) on 16 vCPUs.", "r²SCAN relaxation (14 atoms, 392 k-points, spin-polarised, 4 steps): 4 s on one H100 GPU.", "B3LYP single point (28 atoms, 18 k-points, spin-polarised): 47 s on 32 vCPUs (AMD EPYC).", "B3LYP single point (28 atoms, 12 k-points, spin-polarised): 56 s on 16 vCPUs (AMD EPYC).", "PBEsol+U single point, 6 runs (spin-polarised): from 6 s (7 atoms, 25 k-points) to 20 s (28 atoms, 9 k-points) on 4 vCPUs, summing to 83 s.", "PBEsol+U search for the lowest filling of the orbitals, 3 runs (spin-polarised, light settings): from 14 s (7 atoms, 25 k-points) to 12 min (28 atoms, 9 k-points) on 4 vCPUs, summing to 18 min.", "B3LYP single point (28 atoms, 18 k-points, spin-polarised): 16 min on 32 vCPUs (Intel Xeon).", "B3LYP single point, 3 runs (spin-polarised): from 42 s (7 atoms, 72 k-points) to 8.9 min (28 atoms, 12 k-points) on 16 vCPUs (AMD EPYC), summing to 11 min.", "B3LYP relaxation (28 atoms, 18 k-points, spin-polarised, 7 steps): 4.2 min on 32 vCPUs (Intel Xeon).", "B3LYP relaxation (7 atoms, 72 k-points, spin-polarised, 5 steps): 1.8 min on 16 vCPUs (AMD EPYC).", "r²SCAN single point with band energies, 3 runs (28 atoms, 100 k-points, spin-polarised): from 24 s (bands at 15 k-points) to 56 s (bands at 108 k-points) on 16 vCPUs (AMD EPYC), summing to 2.0 min.", "B3LYP single point with band energies, 2 runs (28 atoms, 12 k-points, spin-polarised): 1.8 min (bands at 5 k-points) and 2.2 min (bands at 7 k-points) on 16 vCPUs (AMD EPYC).", "Together these used 19 vCPU-hours and 4 s of an H100."]}}